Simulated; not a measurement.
{"formula": "BaSr2Au9", "space_group": "R-3m", "property": "relaxed structure and formation energy", "method": {"name": "r²SCAN", "program": "dft", "known_error": "On alloys and other crystals with few anions or none in our tests, it missed measured formation enthalpies by 0.05 eV per atom and volumes by 1.5% on average. Its competing phases and elements may have used any of our builds. Put on one zero, their energies agreed within 0.13 meV per atom in nine of ten, but about one magnetic run in fifty ended in another state."}, "notes": ["A learned potential took the relaxation's first steps, and DFT finished it. No distortion of lower symmetry was looked for, except any that an order of spins or orbitals brings, so the crystal may be unstable against one.", "The values with spin–orbit coupling rest on a further run, with no atom moved. All the others leave it out.", "The hull is built from a list of measured and predicted phases of these elements, in the same method. Most of those were relaxed by a learned potential and then loosely by DFT, which in a few left the potential's cell as it was.", "In our tests the cohesive energies of 22 transition metals missed by 0.4 eV per atom on average, and a compound carries its elements' errors in proportion.", "The states at the Fermi level are averaged over about 0.1 eV.", "A label such as Au1 counts that element's sites, in the structure's order.", "The formation energy is relative to bcc Ba, fcc Sr (ferromagnetic in r²SCAN, unlike the real metal; the moments lower that metal by about 8 meV per Sr atom) and fcc Au.", "Our list of phases has no other structure of this formula, so none was compared."], "structure": {"cell": {"a": 5.775, "c": 28.039}, "sites": [["Ba", "3a", 0, 0, 0], ["Sr", "6c", 0, 0, 0.1426], ["Au", "3b", 0, 0, 0.5], ["Au", "6c", 0, 0, 0.3326], ["Au", "18h", 0.1657, 0.8343, 0.2489]], "relaxed_in": "r²SCAN", "before_relaxation": {"source": "a calculated one from the Alexandria database", "space_group": "R-3m", "cell": {"a": 5.821, "c": 28.519}, "sites": [["Ba", "3a", 0, 0, 0], ["Sr", "6c", 0, 0, 0.1427], ["Au", "3b", 0, 0, 0.5], ["Au", "6c", 0, 0, 0.3327], ["Au", "18h", 0.1656, 0.8344, 0.2488]]}}, "values": {"formation_energy_eV_per_atom": -0.584, "energy_above_hull_meV_per_atom": 59, "cohesive_energy_eV_per_atom": 3.62, "band_gap_eV": 0.0, "states_at_fermi_level_per_eV_per_atom": 0.42, "unenhanced_sommerfeld_coefficient_mJ_per_K2_per_mol_of_atoms": 0.98, "density_g_per_cm3": 12.83, "volume_Å3_per_atom": 22.5, "magnetic_order": "none", "formation_energy_with_spin_orbit_eV_per_atom": -0.59, "band_gap_with_spin_orbit_eV": 0.0, "states_at_fermi_level_with_spin_orbit_per_eV_per_atom": 0.44, "dimensions_of_bonding": 3, "is_polar": false, "nearest_neighbours_Å": {"Au–Au": 2.85, "Sr–Au": 3.32, "Ba–Au": 3.33}, "neighbours": {"Ba": "18 Au (6 at 3.33 and 12 at 3.73 Å) and 2 Sr at 4.00 Å", "Sr": "12 Au (6 at 3.32, 3 at 3.40 and 3 at 3.41 Å), 3 Sr at 3.60 Å and 1 Ba at 4.00 Å", "Au1": "6 Au at 2.85 Å and 6 Sr at 3.40 Å [icosahedron]", "Au2": "9 Au (3 at 2.87, 3 at 2.92 and 3 at 3.33 Å) and 3 Ba at 3.33 Å", "Au3": "7 Au at 2.85 to 2.92 Å, 3 Sr (2 at 3.32 and 1 at 3.41 Å) and 2 Ba at 3.73 Å [icosahedron]"}, "lowest_mixture_of_other_formulas": [{"formula": "SrAu5", "space_group": "P6/mmm", "share_of_atoms": 0.5, "formation_energy_eV_per_atom": -0.482, "structure_is_from": "the Materials Project"}, {"formula": "BaAu2", "space_group": "P6/mmm", "share_of_atoms": 0.25, "formation_energy_eV_per_atom": -0.816, "structure_is_from": "the Materials Project"}, {"formula": "SrAu2", "space_group": "Imma", "share_of_atoms": 0.25, "formation_energy_eV_per_atom": -0.793, "structure_is_from": "the Materials Project"}], "energy_above_that_mixture_meV_per_atom": 59}, "notes_on_the_results": {"notes": ["No lower state came from starting with parallel spins."]}, "run_times": {"relaxation_and_ground_state": ["The learned potential PET-MAD, first guess at the structure, which DFT may not use (12 atoms): 11 s on 4 vCPUs (AMD EPYC).", "r²SCAN single point, 5 runs (12 atoms): from 9 s (108 k-points, light settings) to 26 s (392 k-points) on 4 vCPUs, summing to 88 s.", "r²SCAN relaxation, 2 runs (12 atoms, 5 steps): 12 s (196 k-points) and 15 s (392 k-points) on 16 vCPUs (AMD EPYC).", "r²SCAN single point with band energies (12 atoms, 196 k-points, bands at 98 k-points): 17 s on 16 vCPUs (AMD EPYC).", "r²SCAN single point with density of states (12 atoms, 64 k-points, 512-point k-mesh for the density of states): 20 s on 4 vCPUs (AMD EPYC).", "r²SCAN+SOC single point with density of states (12 atoms, 64 k-points, 512-point k-mesh for the density of states): 26 s on 16 vCPUs (AMD EPYC).", "Together these used 27 vCPU-minutes."]}}